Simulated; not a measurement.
{"formula": "ZrSnS3", "space_group": "Pnma", "property": "point defect", "of": {"defect": "S vacancy", "site": ["S", "4c", 0.2719, 0.25, 0.2167]}, "method": {"name": "HSE06 supercell at one k-point, with the atoms held where r²SCAN+rVV10 left them after a search in PBEsol, and corrected for its size", "program": "VASP 6.6.1, with our DFT code for the band gap and the permittivities, and pydefect 0.10.1 for the correction", "known_error": "Seven anion vacancies' levels were 0.5 eV from measured ones on average."}, "notes": ["Charges from +2 to 0 were calculated, in a supercell of 60 atoms whose images lie 10.0 Å apart. There, at one mean-value k-point, away from Γ, VASP relaxed nine defect structures with PBEsol, and then, with r²SCAN+rVV10, the best at each charge that the defect held. A relaxation stops, often at its first step in the second functional, once it is predicted to gain under 4 meV more in the first or 8 meV in the second, and that gain is counted. One that runs out of steps may have up to 50 meV left. The size correction (after Kumagai and Oba) uses a static permittivity of 16 to 31 by axis. Of three sites it is on the one that is lowest at a charge of +2, by 0.18 and 0.38 eV in PBEsol. Its other charges were started only there, and on another site its levels may differ.", "VASP then ran HSE06 on four of the defect's structures and on the perfect cell, with the atoms held. Those are the states that were stable in r²SCAN or might become so, and the hybrid hasn't tested any other charge. The valence-band top is the perfect cell's highest level, moved by r²SCAN's step from its k-point to the true top, and the gap of 1.5 eV is HSE06's by our DFT code. These values leave out spin–orbit coupling, which hardly changes the ground state's gap.", "The remaining notes are on the crystal's structure and ground state.", "The gap in r²SCAN+rVV10 is typically 20 to 30% too narrow, by our tests."], "caution": "Some of these results are doubtful; see the notes after them.", "structure": {"cell": {"a": 9.303, "b": 3.728, "c": 13.83}, "sites": [["Zr", "4c", 0.1622, 0.25, 0.0484], ["Sn", "4c", 0.0445, 0.25, 0.6715], ["S", "4c", 0.0113, 0.25, 0.8921], ["S", "4c", 0.1702, 0.25, 0.4928], ["S", "4c", 0.2719, 0.25, 0.2167]], "relaxed_in": "r²SCAN+rVV10", "starting_structure": "a measured one from the Crystallography Open Database"}, "values": {"host_band_gap_eV": 1.52, "stable_charges": [2, 1, 0], "further_charges_may_be_stable": true, "transition_levels": [{"charges": "+2/+1", "above_valence_band_eV": 0.95, "below_conduction_band_eV": 0.58}, {"charges": "+1/0", "above_valence_band_eV": 1.08, "below_conduction_band_eV": 0.44}]}, "ground_state": {"method": "r²SCAN+rVV10", "program": "our DFT code", "energy_above_hull_meV_per_atom": 0, "magnetic_order": "none"}, "notes_on_the_results": {"notes": ["As the Fermi level rises through the gap, the defect's charge goes from +2 to +1, then 0. (+2/+1) lies 0.95 eV above the valence-band top and 0.58 eV below the conduction-band bottom. (+1/0) lies 1.08 eV above the valence-band top and 0.44 eV below the conduction-band bottom. No negative state was found to be stable in the gap.", "Counting from the valence-band top, the study from r²SCAN+rVV10's energies, in the same gap, has (+2/+1) at 0.84 eV; (+1/0) at 1.01 eV.", "At a charge of +2, its nearest Zr (at first 2.54 Å away) moves about 0.35 Å outwards, and its 2 nearest Sn (at first 2.60 Å away) move about 0.55 Å outwards. At a charge of +1, with one unpaired electron and 66% of the atoms' spin on two Sn, its nearest Zr (at first 2.54 Å away) moves about 0.3 Å outwards, and its 2 nearest Sn (at first 2.60 Å away) move about 0.05 Å inwards. At a charge of 0, its nearest Zr (at first 2.54 Å away) moves about 0.25 Å outwards, and its 2 nearest Sn (at first 2.60 Å away) move about 0.25 Å inwards.", "No run was made at a negative charge, since the search stops where PBEsol shows no level of the defect's own for more electrons, so such a state isn't ruled out.", "The charge +1 is stable by only 0.07 eV, which is within this method's error, so it may not be stable at all."]}, "run_times": {"this_property": ["Our DFT code, r²SCAN single point, 2 runs (20 atoms): 8 s (20 k-points) and 48 s (84 k-points) on 4 vCPUs.", "Our DFT code, r²SCAN single point with band energies (20 atoms, 20 k-points, bands at 93 k-points): 15 s on 16 vCPUs (AMD EPYC).", "Our DFT code, r²SCAN single point with band energies (20 atoms, 20 k-points, bands at 14 k-points): 28 s on 4 vCPUs (Intel Xeon).", "Our DFT code, HSE06 single point with band energies (20 atoms, 32 k-points, bands at 3 k-points): 2.9 min on 32 vCPUs (AMD EPYC).", "Our DFT code, r²SCAN single point with band energies (20 atoms, 48 k-points, bands at 4 k-points): 16 s on 4 vCPUs (AMD EPYC).", "Our DFT code, r²SCAN DFPT Γ-point phonons, permittivity and Born charges with their ground state (20 atoms, 60 k-points, further k-points of its own for the field's response): 2.4 min on 16 vCPUs (AMD EPYC).", "pydefect, finite-size charge corrections, 14 runs: 2 to 4 s each on 4 vCPUs (AMD EPYC), summing to 35 s.", "Its runs, timed or not, include those on the perfect crystal, and the semilocal search for the defect's structures."]}}